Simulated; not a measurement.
{"formula": "HfCuAgZn", "space_group": "F-43m", "property": "relaxed structure and formation energy", "method": {"name": "r²SCAN", "program": "dft", "known_error": "On alloys and other crystals with few anions or none in our tests, it missed measured formation enthalpies by 0.05 eV per atom and volumes by 1.5% on average. Its competing phases and elements may have used any of our builds. Put on one zero, their energies agreed within 0.13 meV per atom in nine of ten, but about one magnetic run in fifty ended in another state."}, "notes": ["A learned potential took the relaxation's first steps, and DFT finished it. No distortion of lower symmetry was looked for, except any that an order of spins or orbitals brings, so the crystal may be unstable against one.", "The values with spin–orbit coupling rest on a further run, with no atom moved. All the others leave it out.", "The hull is built from a list of measured and predicted phases of these elements, in the same method. Most of those were relaxed by a learned potential and then loosely by DFT, which in a few left the potential's cell as it was.", "In our tests the cohesive energies of 22 transition metals missed by 0.4 eV per atom on average, and a compound carries its elements' errors in proportion.", "The states at the Fermi level are averaged over about 0.1 eV.", "The formation energy is relative to hcp Hf, fcc Cu, fcc Ag and hcp Zn.", "Our list of phases has no other structure of this formula, so none was compared."], "values": {"formation_energy_eV_per_atom": -0.069, "energy_above_hull_meV_per_atom": 123, "cohesive_energy_eV_per_atom": 3.72, "band_gap_eV": 0.0, "states_at_fermi_level_per_eV_per_atom": 0.34, "unenhanced_sommerfeld_coefficient_mJ_per_K2_per_mol_of_atoms": 0.79, "density_g_per_cm3": 10.86, "volume_Å3_per_atom": 15.88, "magnetic_order": "none", "formation_energy_with_spin_orbit_eV_per_atom": -0.069, "band_gap_with_spin_orbit_eV": 0.0, "states_at_fermi_level_with_spin_orbit_per_eV_per_atom": 0.34, "dimensions_of_bonding": 3, "is_polar": false, "nearest_neighbours_Å": {"Cu–Zn": 2.74, "Hf–Ag": 2.74, "Hf–Cu": 2.74}, "neighbours": {"Hf": "4 Cu at 2.74 Å, 4 Ag at 2.74 Å and 6 Zn at 3.17 Å", "Cu": "4 Hf at 2.74 Å, 4 Zn at 2.74 Å and 6 Ag at 3.17 Å", "Ag": "4 Hf at 2.74 Å, 4 Zn at 2.74 Å and 6 Cu at 3.17 Å", "Zn": "4 Cu at 2.74 Å, 4 Ag at 2.74 Å and 6 Hf at 3.17 Å"}, "lowest_mixture_of_other_formulas": [{"formula": "HfCuZn", "space_group": "P-62m", "share_of_atoms": 0.75, "formation_energy_eV_per_atom": -0.256, "structure_is_from": "Alexandria"}, {"formula": "Ag", "share_of_atoms": 0.25}], "energy_above_that_mixture_meV_per_atom": 123}, "structure": {"cell": {"a": 6.333}, "sites": [["Hf", "4a", 0, 0, 0], ["Cu", "4c", 0.25, 0.25, 0.25], ["Ag", "4d", 0.75, 0.75, 0.75], ["Zn", "4b", 0.5, 0.5, 0.5]], "relaxed_in": "r²SCAN", "before_relaxation": {"source": "a calculated one from the Alexandria database", "space_group": "F-43m", "cell": {"a": 6.399}, "sites": [["Hf", "4a", 0, 0, 0], ["Cu", "4c", 0.25, 0.25, 0.25], ["Ag", "4d", 0.75, 0.75, 0.75], ["Zn", "4b", 0.5, 0.5, 0.5]]}}, "notes_on_the_results": {"notes": ["No lower state came from starting with parallel spins."]}, "run_times": {"relaxation_and_ground_state": ["The learned potential PET-MAD, first guess at the structure, which DFT may not use (4 atoms): 11 s on 4 vCPUs (Intel Xeon).", "r²SCAN single point, 4 runs (4 atoms): from 2 s (8×8×8 k-mesh, light settings) to 4 s (8×8×8 k-mesh, spin-polarised, light settings) on 4 vCPUs (AMD EPYC), summing to 13 s.", "r²SCAN relaxation, 2 runs (4 atoms, 4 steps): 14 s (9×9×9 k-mesh) and 16 s (15×15×15 k-mesh) on 4 vCPUs.", "r²SCAN single point with band energies (4 atoms, 9×9×9 k-mesh, bands at 132 k-points): 6 s on 4 vCPUs (AMD EPYC).", "r²SCAN single point with density of states (4 atoms, 13×13×13 k-mesh): 9 s on 4 vCPUs (AMD EPYC).", "r²SCAN+SOC single point with density of states (4 atoms, 13×13×13 k-mesh): 17 s on 16 vCPUs (Intel Xeon).", "Together these used 9.1 vCPU-minutes."]}}